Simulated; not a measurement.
{"formula": "C10H10Cl6N2Pt", "space_group": "Ibam", "property": "electric field gradients and quadrupole couplings", "method": {"name": "r²SCAN+rVV10", "program": "dft", "known_error": "In our tests on 74 crystals, 83 quadrupole couplings of various elements lay typically 10% from the measured ones, and within 25% four times in five, though small ones can be far off."}, "notes": ["The gradients are for atoms at rest. Vzz is the tensor's principal value of largest size. A coupling is the size of eQVzz/h, for the isotope's tabulated quadrupole moment Q (Stone, IAEA, INDC(NDS)-0833, 2021). A site's number counts its element's sites in the structure's order.", "Spin–orbit coupling is left out, which can move the gradients at and beside Pt. In our tests it moved some heavy elements' by next to nothing, and Bi's in Bi₂Se₃ by over half.", "Our tests had no ²H, and no ¹⁴N in a molecule. Where water or a CH₃, NH₃ or NH₄ group turns, a measured coupling is an average, and can be far smaller."], "caution": "The crystal's structure or ground state is in some doubt; see the notes after the results.", "structure": {"cell": {"a": 7.254, "b": 12.771, "c": 15.419}, "sites": [["N", "8g", 0, 0.2295, 0.25], ["H", "8g", 0, 0.1493, 0.25], ["H", "16k", 0.0967, 0.2309, 0.1234], ["H", "16k", 0.1012, 0.427, 0.118], ["Pt", "4c", 0, 0, 0], ["C", "8g", 0, 0.4424, 0.25], ["C", "16k", 0.0554, 0.2793, 0.1777], ["C", "16k", 0.0552, 0.3872, 0.1761], ["Cl", "8h", 0, 0, 0.151], ["Cl", "8j", 0.1522, 0.8389, 0], ["Cl", "8j", 0.2185, 0.5871, 0]], "relaxed_in": "r²SCAN+rVV10", "starting_structure": "a measured one from the Crystallography Open Database"}, "values": {"sites": {"N": {"Vzz_1e21_V_per_m2": 1.57, "asymmetry": 0.57, "isotope": "14N", "quadrupole_coupling_size_MHz": 0.774, "highest_NQR_line_MHz": 0.692}, "H1": {"Vzz_1e21_V_per_m2": 3.06, "asymmetry": 0.12, "isotope": "2H", "quadrupole_coupling_size_MHz": 0.211, "highest_NQR_line_MHz": 0.165}, "H2": {"Vzz_1e21_V_per_m2": 2.68, "asymmetry": 0.08, "isotope": "2H", "quadrupole_coupling_size_MHz": 0.186, "highest_NQR_line_MHz": 0.143}, "H3": {"Vzz_1e21_V_per_m2": 2.73, "asymmetry": 0.06, "isotope": "2H", "quadrupole_coupling_size_MHz": 0.189, "highest_NQR_line_MHz": 0.145}, "Pt": {"Vzz_1e21_V_per_m2": null}, "C1": {"Vzz_1e21_V_per_m2": 3.64, "asymmetry": 0.28}, "C2": {"Vzz_1e21_V_per_m2": -3.65, "asymmetry": 0.69}, "C3": {"Vzz_1e21_V_per_m2": 3.45, "asymmetry": 0.31}, "Cl1": {"Vzz_1e21_V_per_m2": 26.1, "asymmetry": 0.12, "Vzz_axis": "along c (towards a neighbouring Pt)", "isotope": "35Cl", "quadrupole_coupling_size_MHz": 51.5, "highest_NQR_line_MHz": 25.8}, "Cl2": {"Vzz_1e21_V_per_m2": 27.2, "asymmetry": 0.02, "Vzz_axis": "towards a neighbouring Pt", "isotope": "35Cl", "quadrupole_coupling_size_MHz": 53.8, "highest_NQR_line_MHz": 26.9}, "Cl3": {"Vzz_1e21_V_per_m2": 27.2, "asymmetry": 0.01, "Vzz_axis": "towards a neighbouring Pt", "isotope": "35Cl", "quadrupole_coupling_size_MHz": 53.7, "highest_NQR_line_MHz": 26.8}}}, "ground_state": {"method": "r²SCAN+rVV10", "program": "dft", "energy_above_hull_meV_per_atom": 173, "magnetic_order": "none"}, "notes_on_the_results": {"notes": ["In 10²¹ V/m², Vzz comes out as +8.17 (asymmetry 0.05) at Pt. That isn't given as a value, since it's what is left of large parts that cancel, on which our codes have disagreed.", "By Löwdin's projections, Cl1's p orbital along the axis of Vzz holds 1.53 electrons, and the two across it 1.96 each on average; Cl2's p orbital along the axis of Vzz holds 1.52 electrons, and the two across it 1.96 each on average; Cl3's p orbital along the axis of Vzz holds 1.52 electrons, and the two across it 1.96 each on average. These counts move charge from anions to cations, so they compare only between sites with like neighbours, and to about 0.03 electron. In our tests such counts followed large changes of a gradient, but not always those of about 10%.", "The remaining notes are on the crystal's structure and ground state.", "In our tests on crystals of molecules, so narrow a gap in r²SCAN+rVV10 was typically 25 to 40% narrower than HSE06's."]}, "run_times": {"this_property": ["r²SCAN+rVV10 single point with electric field gradients (58 atoms, 72 k-points): 26 s on 16 vCPUs (Intel Xeon).", "r²SCAN+rVV10 single point (58 atoms, 72 k-points): 44 s on 16 vCPUs (Intel Xeon).", "Together these used 19 vCPU-minutes."]}}